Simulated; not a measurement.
{"formula": "Cu3Au", "space_group": "Pm-3m", "property": "orbital make-up of the electronic states", "method": {"name": "r²SCAN, with Löwdin's projections of the states", "program": "our DFT code", "known_error": "In our tests on 61 crystals, our DFT code and VASP agreed within 0.05 eV on a centre and 1 point on a share nine times in ten, but another choice of orbitals often changes a share by 10 to 60% of itself, and typically moves a centre by 0.1 eV, or by 0.3 for an early metal's d and 0.7 for a metal's p."}, "notes": ["Our DFT code projects the states on free atoms' orbitals, made orthogonal by Löwdin's method, and our own script averages over energy, so counts and shares are approximate.", "A shell's centre is the mean energy of the middle 80% of its filled states, over all its element's atoms, and its marks are the means around their 10% and 90% points. Its count includes its share of the bonds, so a formally empty shell has one too.", "Energies are from the Fermi level, and states are counted down to −12 eV. A shell may have gaps between its marks, so its centre is a mean and needn't be a level. Weight in a distant band can pull a mark far out, and the centre too.", "Densities of states are of both spins, and are converged to about 5%, except beside narrow peaks and in dips. Those at the Fermi level are averaged over about 0.1 eV, so beside a steep edge they take in its tail.", "These states are calculated without spin–orbit coupling, which would split Au 5d."], "caution": "Some of these results are doubtful; see the notes after them.", "structure": {"cell": {"a": 3.734}, "sites": [["Cu", "3c", 0, 0.5, 0.5], ["Au", "1a", 0, 0, 0]], "relaxed_in": "r²SCAN", "starting_structure": "a measured one from the Crystallography Open Database"}, "values": {"filled_shells": {"Cu 3d": {"electrons_per_atom": 9.8, "centre_eV": -2.78, "lower_mark_eV": -4.5, "upper_mark_eV": -1.8}, "Au 5d": {"electrons_per_atom": 9.7, "centre_eV": -5.32, "lower_mark_eV": -6.6, "upper_mark_eV": -2.4}}, "states_at_the_fermi_level_per_eV_per_atom": 0.26, "mean_states_per_eV_per_atom_in_ranges_from_the_fermi_level": {"−1.5 to 0 eV": 0.31, "−0.3 to 0 eV": 0.24, "0 to 0.3 eV": 0.27, "0 to 1.5 eV": 0.27}, "shares_at_the_fermi_level_percent": {"Cu 3d": 25, "Au 5d": 8, "the rest": 67}, "states_at_the_fermi_level_per_eV_per_atom_of_its_element": {"Cu 3d": 0.088, "Au 5d": 0.081}}, "ground_state": {"method": "r²SCAN", "program": "our DFT code", "energy_above_hull_meV_per_atom": 0, "magnetic_order": "none"}, "notes_on_the_results": {"notes": ["Within 1.5 eV of the Fermi level the density of states, per eV and atom and averaged over about 0.1 eV, is highest (0.59) at the lower end of that range. Within 1.5 eV of the Fermi level it is lowest (0.22) at −0.30 eV.", "The rest of the states lies in shells that aren't named, such as most elements' outer s, or in no orbital, as between the atoms. At the Fermi level it is so large that the named shells are a poor description. Most metals' empty p shells aren't projected on, so their neighbours' counts and shares take in part of that weight."]}, "run_times": {"this_property": ["Our DFT code, r²SCAN single point with density of states (4 atoms, 10×10×10 k-mesh, 18×18×18 k-mesh for the density of states): 16 s on 4 vCPUs (Intel Xeon)."]}}